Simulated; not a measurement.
{"formula": "C6H6AgNO3S", "space_group": "P2_1/c", "property": "point defect", "of": {"defect": "F on O's site", "site": ["O", "4e", 0.1067, 0.5046, 0.7608]}, "method": {"name": "DD-RSH-CAM supercell at one k-point, with the atoms held where r²SCAN+rVV10 left them after a search in PBEsol, and corrected for its size", "program": "VASP 6.6.1, with our DFT code for the band gap and the permittivities, and pydefect 0.10.1 for the correction", "known_error": "Seventeen donors' levels were 0.19 eV from measured ones on average, but the six deeper than 0.1 eV were 0.4 off and the worst 1.7."}, "notes": ["Charges from +1 to −1 were calculated, in a supercell of 72 atoms whose images lie 8.8 Å apart. There, at one mean-value k-point, away from Γ, VASP relaxed 13 defect structures with PBEsol, and then, with r²SCAN+rVV10, the best at each charge that the defect held. A relaxation stops, often at its first step in the second functional, once it is predicted to gain under 4 meV more in the first or 8 meV in the second, and that gain is counted. One that runs out of steps may have up to 50 meV left. The size correction (after Kumagai and Oba) uses a static permittivity of 4.2 to 5.2 by axis. Of three sites it is on the one that is lowest at a charge of +1, by 0.01 and 0.03 eV in PBEsol. Its other charges were started only there, and on another site its levels may differ.", "VASP then ran DD-RSH-CAM on four of the defect's structures and on the perfect cell, with the atoms held. Those are the states that were stable in r²SCAN or might become so, and the hybrid hasn't tested any other charge. The valence-band top is the perfect cell's highest level, moved by r²SCAN's step from its k-point to the true top, and the gap of 5.9 eV is DD-RSH-CAM's by our DFT code. DD-RSH-CAM's share of exact exchange falls from 100% at short range to 33% at long range, which is the inverse of the crystal's electronic permittivity, and is half way between at 0.4 Å.", "Only the nearest neighbours are listed, so longer bonds may be left out.", "In our tests on nine oxides of Zn, Cd or main-group metals, DD-RSH-CAM's gap was always wider than the measured one, by 0.7 eV on average. So this gap may be too wide, and levels may lie nearer one edge or both than is given.", "The remaining notes are on the crystal's structure and ground state.", "r²SCAN+rVV10 puts Cu's and Ag's filled d levels too high, so such a compound's gap is typically 0.6 to 1.1 eV too narrow, and can close."], "caution": "Some of these results are doubtful; see the notes after them.", "values": {"host_band_gap_eV": 5.87, "stable_charges": [1, -1], "transition_levels": [{"charges": "+1/-1", "above_valence_band_eV": 2.83, "below_conduction_band_eV": 3.04}]}, "structure": {"cell": {"a": 9.104, "b": 8.778, "c": 9.383, "beta": 100.9}, "sites": [["Ag", "4e", 0.0398, 0.2173, 0.1153], ["C", "4e", 0.3257, 0.093, 0.6258], ["C", "4e", 0.3716, 0.615, 0.7571], ["C", "4e", 0.3812, 0.0334, 0.7633], ["C", "4e", 0.4224, 0.1648, 0.5476], ["C", "4e", 0.4265, 0.676, 0.8941], ["C", "4e", 0.4674, 0.5433, 0.6793], ["O", "4e", 0.1067, 0.5046, 0.7608], ["O", "4e", 0.1247, 0.7263, 0.2069], ["O", "4e", 0.1652, 0.5822, 0.5285], ["N", "4e", 0.1712, 0.0803, 0.5673], ["H", "4e", 0.127, -0.0101, 0.613], ["H", "4e", 0.1519, 0.0657, 0.4573], ["H", "4e", 0.3053, 0.522, 0.3231], ["H", "4e", 0.3513, 0.7319, 0.9546], ["H", "4e", 0.3789, 0.2103, 0.4403], ["H", "4e", 0.4221, 0.4945, 0.5744], ["S", "4e", 0.1792, 0.6202, 0.6827]], "relaxed_in": "r²SCAN+rVV10", "starting_structure": "a measured one from the Crystallography Open Database"}, "ground_state": {"method": "r²SCAN+rVV10", "program": "our DFT code", "energy_above_hull_meV_per_atom": 235, "magnetic_order": "none"}, "notes_on_the_results": {"notes": ["As the Fermi level rises through the gap, the defect's charge goes from +1 to −1. (+1/−1) lies 2.83 eV above the valence-band top and 3.04 eV below the conduction-band bottom. It takes more than one electron at once (negative U), and there the charge 0 lies 0.72 eV higher.", "Counting from the valence-band top, the study from r²SCAN+rVV10's energies, in HSE06's gap of 4.2 eV, has (+1/0) unsettled at 1.12 eV; (0/−1) at 2.10 eV. That puts (0/−1) 2.13 eV below HSE06's conduction-band bottom. That study's energy at a charge of 0 isn't plain r²SCAN's, whose self-interaction tends to spread a carrier. The trapped hole's energy is taken from its orbital, as calculated in the same structure without that carrier.", "At a charge of +1, it has 1 S at 1.62 Å, where O had 1 S at 1.48 Å. At a charge of −1, it has 2 H at 1.44 to 1.75 Å, where O had 1 S at 1.48 Å (of which 1 S is now 2.76 Å away), and lies 1.2 Å off the site, and one H atom has moved 0.8 Å away from the defect's site.", "At a charge of −1, DD-RSH-CAM leaves a force of 3.0 eV/Å, net of any in the perfect cell, on an atom, so that state might gain up to some tenths of an eV by relaxing. With self-interaction taken out, the study in r²SCAN traps a hole 2.10 eV from the valence-band top, at a charge of 0. Methods can differ by half an eV or more on such a carrier, even on one structure.", "At a charge of +1 and −1 at least one starting structure didn't settle, or rearranged the whole cell, and is left out."]}, "run_times": {"this_property": ["Our DFT code, r²SCAN DFPT permittivity and Born charges with their ground state (72 atoms, 18 k-points, further k-points of its own for the field's response): 69 s on 16 vCPUs (Intel Xeon).", "Our DFT code, RPA@r²SCAN dielectric matrix at one q-point with its ground state (72 atoms, 1 k-point, 3,072 empty bands, 100 eV screening cutoff): 4.5 min on 16 vCPUs (Intel Xeon).", "Our DFT code, DD-RSH-CAM single point (72 atoms, 8 k-points): 2.3 min on 32 vCPUs (Intel Xeon).", "Our DFT code, DD-RSH-CAM's screened stand-in single point with band energies (72 atoms, 8 k-points, bands at 1 k-point): 3.5 min on 32 vCPUs (Intel Xeon).", "Our DFT code, r²SCAN single point, 2 runs (72 atoms): 11 s (18 k-points) and 20 s (60 k-points) on 16 vCPUs (AMD EPYC).", "Our DFT code, r²SCAN single point with band energies, 5 runs (72 atoms): from 12 s (24 k-points, bands at 4 k-points) to 28 s (18 k-points, bands at 47 k-points) on 16 vCPUs (AMD EPYC), summing to 1.8 min.", "Our DFT code, HSE06 single point with band energies (72 atoms, 8 k-points, bands at 1 k-point): 2.1 min on 32 vCPUs (Intel Xeon).", "Our DFT code, r²SCAN DFPT Γ-point phonons, permittivity and Born charges with their ground state (72 atoms, 18 k-points, further k-points of its own for the field's response): 3.9 min on 16 vCPUs (AMD EPYC).", "pydefect, finite-size charge corrections, 42 runs: 2 to 6 s each on 4 vCPUs, summing to 2.2 min.", "Its runs, timed or not, include those on the perfect crystal, and the semilocal search for the defect's structures."]}}